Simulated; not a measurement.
{"formula": "C20H11NO2", "space_group": "C2/c", "property": "orbital make-up of the electronic states", "method": {"name": "r²SCAN+rVV10, with Löwdin's projections of the states", "program": "our DFT code", "known_error": "In our tests on 61 crystals, our DFT code and VASP agreed within 0.05 eV on a centre and 1 point on a share nine times in ten, but another choice of orbitals often changes a share by 10 to 60% of itself, and typically moves a centre by 0.1 eV, or by 0.3 for an early metal's d and 0.7 for a metal's p."}, "notes": ["Our DFT code projects the states on free atoms' orbitals, made orthogonal by Löwdin's method, and our own script averages over energy, so counts and shares are approximate.", "A shell's centre is the mean energy of the middle 80% of its filled states, over all its element's atoms, and its marks are the means around their 10% and 90% points. Its count includes its share of the bonds, so a formally empty shell has one too.", "Energies are from the valence-band top, and states are counted down to −12 eV. A shell may have gaps between its marks, so its centre is a mean and needn't be a level. Weight in a distant band can pull a mark far out, and the centre too.", "The shares of the highest filled and the lowest empty state are means over any states that are degenerate with them. Those within 0.3 eV can differ, since a flatter band nearby can outweigh that state.", "The rest of the states lies in shells that aren't named, such as most elements' outer s, or in no orbital, as between the atoms.", "The remaining notes are on the crystal's structure and ground state.", "In a crystal of molecules, the gap in r²SCAN+rVV10 was typically 35 to 45% narrower than by G₀W₀ in our tests."], "caution": "Some of these results are doubtful; see the notes after them.", "structure": {"cell": {"a": 9.021, "b": 13.331, "c": 10.435, "beta": 90.28}, "sites": [["C", "4e", 0, 0.1322, 0.25], ["C", "4e", 0, 0.3432, 0.25], ["C", "8f", 0.0599, 0.4057, 0.8811], ["C", "8f", 0.0932, 0.4976, 0.3372], ["C", "8f", 0.1201, 0.185, 0.2984], ["C", "8f", 0.1212, 0.2895, 0.3014], ["C", "8f", 0.1505, 0.3597, 0.9708], ["C", "8f", 0.1919, 0.0034, 0.5219], ["C", "8f", 0.2174, 0.4477, 0.3886], ["C", "8f", 0.2234, 0.0924, 0.9805], ["C", "8f", 0.247, 0.3421, 0.3593], ["H", "4e", 0, 0.0509, 0.25], ["H", "8f", 0.0375, 0.3657, 0.6513], ["H", "8f", 0.0978, 0.0451, 0.4856], ["H", "8f", 0.1194, 0.2857, 1.0041], ["H", "8f", 0.1515, 0.1294, 0.9115], ["H", "8f", 0.2162, 0.1468, 0.337], ["O", "8f", 0.1359, 0.2, 0.612], ["N", "4e", 0, 0.4471, 0.25]], "relaxed_in": "r²SCAN+rVV10", "starting_structure": "a measured one from the Crystallography Open Database"}, "values": {"filled_shells": {"C 2p": {"electrons_per_atom": 2.7, "centre_eV": -5.22, "lower_mark_eV": -9.9, "upper_mark_eV": -1.4}, "H 1s": {"electrons_per_atom": 0.7, "centre_eV": -6.02, "lower_mark_eV": -10.0, "upper_mark_eV": -3.6}, "O 2p": {"electrons_per_atom": 4.6, "centre_eV": -3.27, "lower_mark_eV": -6.5, "upper_mark_eV": -0.8}, "N 2p": {"electrons_per_atom": 3.3, "centre_eV": -6.81, "lower_mark_eV": -11.6, "upper_mark_eV": -1.1}}, "shares_within_0.3_eV_of_the_valence_band_top_percent": {"C 2p": 66, "N 2p": 21, "O 2p": 12, "the rest": 1}, "shares_within_0.3_eV_of_the_conduction_band_bottom_percent": {"C 2p": 79, "O 2p": 17, "the rest": 4}, "shares_of_the_highest_filled_state_percent": {"C 2p": 68, "N 2p": 20, "O 2p": 11, "the rest": 1}, "shares_of_the_lowest_empty_state_percent": {"C 2p": 79, "O 2p": 17, "the rest": 4}}, "ground_state": {"method": "r²SCAN+rVV10", "program": "our DFT code", "energy_above_hull_meV_per_atom": 202, "magnetic_order": "none"}, "notes_on_the_results": {"notes": ["What a shell has below the lowest energy that is counted, as in the 2s bands of N, O and F, is left out, so its count can be short. That limit may run through a band here, so the marks and centres of N 2p may depend on it.", "The remaining notes are on the crystal's structure and ground state.", "Its volume ends 6% smaller than in the measured structure from which it began. The calculation leaves out thermal and zero-point expansion."]}, "run_times": {"this_property": ["Our DFT code, r²SCAN+rVV10 single point with density of states (68 atoms, 48 k-points, 384-point k-mesh for the density of states): 1.8 min on 16 vCPUs (AMD EPYC)."]}}